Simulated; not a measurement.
{"material": "amorphous SiO₂/largely crystalline HfO₂ with an oxide layer of 75% V and 25% W", "family": "dipole layers between amorphous silica and largely crystalline hafnia", "design": {"dopant": "W", "codopant": "V", "share": 75}, "added_cations_1e14_per_cm2": {"V": 5.44, "W": 1.81}, "method": "Learned potentials made this structure. NEP89 quenched the two films, and PET-MAD relaxed them, and then, with every mass set to 25 u, melted the middle of the stack at 5000 K, held it at 3200 K for 4.5 ps, cooled it to 1400 K in 9 ps and then to 100 K, and relaxed it. r²SCAN at 500 eV (PAW, Γ point, dipole correction) then relaxed it for up to 12 steps, towards 0.12 eV/Å. Atoms tagged 0 stayed where the potentials put them, and those tagged 2 moved as one body. The undoped stacks' and crystalline oxides' values were calculated beforehand in the DFT code, with the same PAW files. A threshold shift is the vacuum step of a blank, which is the same stack with a layer of HfO₂, less this stack's.", "check_against_measurements": "This method missed its check: for six elements, differences between mean shifts were 0.32 V off, where 0.25 was allowed and predicting no change gives 0.44. That supports a large change's direction, and not its size. The other quantities are unchecked. No measured shift was compared for V. No measured shift was compared for W.", "limits": "There is no silicon channel, gate metal or fixed charge, and the layer was put at the interface by hand. The potentials have no explicit long-range electrostatics. PET-MAD's energies favour large dipoles more than r²SCAN's do, so it probably exaggerates differences between layers. The slab's free faces can set its gap. The melt's height is fixed by an assumed volume for each oxide, which the added thickness mostly repeats.", "note": "This is one small glass. Its step scatters from glass to glass by 0.6 to 1.2 V, depending on the layer, so only the mean of many is a prediction. A state's shares are as the DFT code divides it among the atoms, and another division would give other shares.", "zero_of_the_shifts": "The blank only adds HfO₂ to HfO₂, which should shift nothing, yet its vacuum step lies 0.26 ± 0.05 V from that of the stack with no layer, for an unknown cause. So the zero of these shifts is unsure by about that much, and those from the blank were mostly more negative than the measured ones. This layer's mean shift is negative from the blank and positive from the stack with no layer, so the calculation doesn't show which way it moves a threshold.", "threshold_shift_of_all_cells_V": {"mean": -0.19, "standard_error": 0.072, "cells": 119, "mean_from_the_stack_with_no_layer": 0.081}, "r2SCAN": {"vacuum_step_hafnia_less_silica_eV": -0.798, "slab_gap_eV": 1.794, "highest_filled_state_shares": {"O": 0.95, "Si": 0.0, "Hf": 0.04, "V": 0.01, "W": 0.0}, "lowest_empty_state_shares": {"O": 0.23, "Si": 0.0, "Hf": 0.03, "V": 0.73, "W": 0.01}, "threshold_shift_V": -0.81, "largest_force_left_eV_per_angstrom": 0.109, "dopants": {"V": {"effective_coordination_number": 3.78, "oxygen_bond_angstrom": 1.728, "share_of_its_oxygens_on_Si": 0.13, "share_of_its_oxygens_on_Hf": 0.74}, "W": {"effective_coordination_number": 4.69, "oxygen_bond_angstrom": 1.841, "share_of_its_oxygens_on_Si": 0.0, "share_of_its_oxygens_on_Hf": 0.6}}, "Si_O_Si_bridges": 46, "oxygens_on_one_Si": 4, "O_O_bonds": 0}, "structure_from_the_learned_potentials": {"cell_angstrom": [10.5, 10.5, 30.0], "elements": "O O O Si O Si O Si O O O Si Si O Si O Si O O Si O O O Si Si O O O Si Si O Si O Si O Si O Si O Si O O Si O Si O O O O Si O O O O O O O O O O Si O Si O Si O O O O O Si O Hf Hf O Hf O O O O O O Hf O Hf Hf O Hf O Hf O O O O O Hf Hf Hf O O Hf O Hf O O O O Hf Hf O O O Hf O O O Hf O O Hf O O O Hf O O O O O O Hf O Hf O O O Hf O O Hf O O Hf O V O V O O O O O O O O W O O O O W O O V V V O O O O O O V", "tags": "11101001101000111110100100000011100101010110010010110101001111001000111022211212212212111122111211121212112121212212112221222121211121221212122111111111111111111111111111111", "positions_angstrom": [[2.835, 5.829, 10.048], [3.541, 1.531, 11.669], [4.595, 0.108, 9.828], [3.048, 6.274, 8.491], [5.731, 5.786, 9.846], [3.704, 4.766, 6.026], [3.866, 1.414, 7.536], [3.39, 0.066, 10.941], [1.774, 8.466, 14.263], [5.513, 8.206, 5.411], [6.479, 4.592, 12.109], [8.765, 9.824, 6.344], [5.03, 0.634, 8.353], [2.208, 0.648, 5.587], [1.939, 8.398, 12.646], [6.285, 9.728, 12.434], [5.644, 7.212, 9.058], [8.498, 8.598, 11.3], [8.483, 1.602, 9.88], [8.962, 6.721, 6.535], [4.506, 6.289, 12.399], [8.94, 5.704, 7.815], [10.147, 10.12, 5.5], [3.135, 5.788, 11.656], [7.987, 1.631, 8.33], [7.657, 6.452, 5.564], [0.04, 3.918, 8.972], [5.44, 9.821, 7.462], [5.764, 9.775, 5.855], [8.961, 4.293, 8.611], [3.17, 9.352, 12.04], [6.926, 8.512, 11.57], [0.6, 1.531, 8.684], [3.611, 1.467, 5.936], [2.461, 5.691, 5.423], [5.992, 5.96, 12.932], [8.666, 0.412, 7.534], [9.163, 1.847, 11.342], [1.766, 6.825, 7.67], [0.852, 10.483, 9.014], [6.324, 6.992, 7.609], [7.834, 4.311, 9.832], [3.594, 3.008, 10.972], [6.371, 1.542, 8.403], [6.106, 6.777, 6.003], [9.42, 0.408, 12.03], [8.414, 3.063, 7.681], [5.112, 5.533, 5.6], [2.077, 10.439, 10.036], [1.471, 6.856, 6.061], [6.232, 8.295, 10.101], [10.138, 9.73, 9.734], [4.819, 0.511, 5.259], [3.141, 4.189, 12.003], [8.879, 8.308, 6.94], [5.115, 3.315, 10.37], [3.632, 4.993, 7.646], [3.628, 3.132, 5.614], [2.077, 6.82, 12.28], [0.158, 2.495, 11.129], [9.791, 9.522, 11.296], [6.875, 7.201, 12.506], [1.202, 9.896, 6.006], [1.726, 8.403, 5.526], [6.331, 4.425, 10.456], [1.096, 9.805, 7.61], [4.09, 7.516, 8.69], [7.354, 10.024, 5.527], [8.25, 2.747, 12.276], [2.456, 3.009, 9.807], [0.865, 2.755, 9.695], [10.402, 6.494, 5.793], [4.144, 9.371, 24.307], [9.401, 9.366, 24.319], [5.291, 0.618, 24.741], [3.187, 9.237, 20.505], [2.048, 4.149, 21.138], [0.365, 2.366, 22.922], [2.059, 6.359, 18.715], [5.616, 5.87, 22.922], [5.287, 4.121, 24.736], [9.482, 7.764, 20.784], [4.14, 5.868, 24.306], [8.147, 2.366, 22.736], [5.012, 9.011, 16.762], [1.482, 0.618, 23.204], [8.227, 6.117, 16.377], [8.622, 5.919, 20.593], [4.235, 0.415, 20.503], [7.195, 3.241, 13.882], [0.368, 9.368, 22.924], [8.142, 5.87, 22.735], [1.684, 0.528, 21.033], [10.313, 5.958, 14.514], [6.345, 7.615, 17.472], [1.477, 7.617, 23.2], [4.503, 2.145, 16.15], [2.805, 2.386, 20.41], [4.73, 2.848, 20.158], [2.851, 0.623, 24.679], [0.373, 7.66, 19.207], [0.044, 7.613, 24.734], [2.911, 5.925, 20.527], [5.286, 7.619, 24.737], [2.867, 9.231, 16.6], [6.98, 0.764, 21.12], [8.105, 0.619, 24.697], [5.761, 7.453, 19.531], [4.141, 2.368, 24.308], [2.956, 1.262, 18.441], [2.89, 5.865, 22.717], [5.501, 2.711, 17.778], [1.478, 4.116, 23.201], [2.896, 9.379, 22.719], [7.175, 5.82, 19.253], [5.622, 9.371, 22.927], [5.754, 0.97, 19.305], [5.689, 5.114, 17.071], [2.847, 4.12, 24.675], [9.399, 2.364, 24.318], [0.362, 5.865, 22.918], [9.434, 0.849, 20.712], [8.102, 7.619, 24.692], [6.732, 4.119, 23.218], [0.044, 4.115, 24.736], [7.472, 2.401, 19.254], [2.894, 2.366, 22.718], [0.534, 8.857, 12.04], [2.848, 7.62, 24.669], [1.658, 9.5, 19.122], [8.2, 9.479, 20.607], [6.704, 9.237, 15.324], [9.396, 5.864, 24.318], [0.505, 0.618, 17.556], [8.101, 4.118, 24.692], [8.151, 9.376, 22.736], [5.954, 4.134, 19.118], [0.048, 0.615, 24.739], [1.658, 7.586, 20.956], [6.736, 0.62, 23.221], [5.254, 0.393, 17.314], [5.621, 2.368, 22.928], [6.731, 7.619, 23.219], [9.658, 9.538, 19.1], [1.783, 7.919, 15.955], [7.032, 7.658, 21.099], [8.205, 2.618, 20.828], [4.646, 5.603, 19.541], [6.504, 5.448, 14.39], [2.558, 3.874, 18.763], [3.198, 3.934, 16.381], [4.772, 0.33, 14.764], [9.394, 3.767, 20.742], [2.446, 6.432, 16.155], [0.445, 7.947, 16.961], [0.387, 0.508, 19.573], [8.74, 3.681, 15.13], [7.29, 1.222, 14.265], [4.244, 7.59, 20.966], [0.481, 4.58, 16.919], [9.594, 5.123, 15.811], [4.29, 8.662, 18.691], [4.934, 7.23, 15.5], [6.277, 10.356, 14.161], [6.224, 6.349, 16.158], [2.22, 4.795, 17.439], [6.682, 9.543, 19.309], [6.959, 3.973, 21.106], [2.564, 1.313, 15.892], [5.416, 2.991, 14.683], [9.929, 5.948, 19.136], [0.742, 2.236, 19.47], [2.167, 0.403, 17.23]]}, "structure_after_r2SCAN": {"cell_angstrom": [10.5, 10.5, 30.0], "elements": "O O O Si O Si O Si O O O Si Si O Si O Si O O Si O O O Si Si O O O Si Si O Si O Si O Si O Si O Si O O Si O Si O O O O Si O O O O O O O O O O Si O Si O Si O O O O O Si O Hf Hf O Hf O O O O O O Hf O Hf Hf O Hf O Hf O O O O O Hf Hf Hf O O Hf O Hf O O O O Hf Hf O O O Hf O O O Hf O O Hf O O O Hf O O O O O O Hf O Hf O O O Hf O O Hf O O Hf O V O V O O O O O O O O W O O O O W O O V V V O O O O O O V", "tags": "11101001101000111110100100000011100101010110010010110101001111001000111022211212212212111122111211121212112121212212112221222121211121221212122111111111111111111111111111111", "positions_angstrom": [[2.812, 5.826, 10.036], [3.545, 1.543, 11.656], [4.61, 0.117, 9.82], [3.048, 6.274, 8.491], [5.718, 5.809, 9.829], [3.704, 4.766, 6.026], [3.866, 1.414, 7.536], [3.4, 0.094, 10.909], [1.796, 8.617, 14.125], [5.513, 8.206, 5.411], [6.529, 4.667, 12.05], [8.765, 9.824, 6.344], [5.03, 0.634, 8.353], [2.208, 0.648, 5.587], [1.971, 8.422, 12.529], [6.46, 9.876, 12.256], [5.644, 7.228, 9.041], [8.568, 8.54, 11.217], [8.488, 1.618, 9.876], [8.962, 6.721, 6.535], [4.497, 6.282, 12.344], [8.94, 5.704, 7.815], [10.147, 10.12, 5.5], [3.115, 5.781, 11.641], [7.987, 1.631, 8.33], [7.657, 6.452, 5.564], [0.04, 3.918, 8.972], [5.44, 9.821, 7.462], [5.764, 9.775, 5.855], [8.961, 4.293, 8.611], [3.227, 9.328, 11.94], [6.988, 8.564, 11.47], [0.656, 1.577, 8.581], [3.611, 1.467, 5.936], [2.461, 5.691, 5.423], [5.993, 6.023, 12.861], [8.666, 0.412, 7.534], [9.202, 1.848, 11.322], [1.766, 6.825, 7.67], [0.868, 10.54, 8.98], [6.324, 6.992, 7.609], [7.821, 4.32, 9.803], [3.594, 3.022, 10.969], [6.371, 1.542, 8.403], [6.106, 6.777, 6.003], [9.381, 0.395, 12.02], [8.414, 3.063, 7.681], [5.112, 5.533, 5.6], [2.083, 10.499, 10.01], [1.471, 6.856, 6.061], [6.269, 8.336, 10.024], [10.122, 9.844, 9.692], [4.819, 0.511, 5.259], [3.109, 4.189, 11.997], [8.879, 8.308, 6.94], [5.114, 3.339, 10.38], [3.632, 4.993, 7.646], [3.628, 3.132, 5.614], [2.072, 6.828, 12.265], [0.228, 2.401, 11.075], [9.802, 9.545, 11.238], [6.817, 7.306, 12.45], [1.202, 9.896, 6.006], [1.726, 8.403, 5.526], [6.327, 4.449, 10.419], [1.096, 9.805, 7.61], [4.09, 7.516, 8.69], [7.354, 10.024, 5.527], [8.371, 2.855, 12.224], [2.486, 3.024, 9.777], [0.902, 2.758, 9.647], [10.402, 6.494, 5.793], [4.271, 9.727, 23.972], [9.528, 9.722, 23.985], [5.418, 0.974, 24.406], [3.287, 9.577, 20.166], [2.142, 4.479, 20.818], [0.492, 2.722, 22.588], [2.123, 6.723, 18.431], [5.743, 6.226, 22.588], [5.414, 4.476, 24.402], [9.596, 8.086, 20.482], [4.267, 6.223, 23.972], [8.274, 2.722, 22.402], [5.154, 9.341, 16.454], [1.609, 0.974, 22.87], [8.25, 6.334, 16.197], [8.695, 6.255, 20.256], [4.298, 0.789, 20.124], [7.277, 3.383, 13.79], [0.494, 9.724, 22.589], [8.269, 6.225, 22.401], [1.779, 0.883, 20.686], [10.285, 6.064, 14.333], [6.435, 7.921, 17.197], [1.604, 7.972, 22.866], [4.532, 2.328, 15.932], [2.941, 2.74, 20.079], [4.867, 3.169, 19.851], [2.978, 0.978, 24.345], [0.472, 7.987, 18.913], [0.171, 7.968, 24.4], [3.002, 6.249, 20.186], [5.413, 7.974, 24.403], [2.987, 9.445, 16.349], [7.106, 1.12, 20.78], [8.232, 0.974, 24.363], [5.853, 7.787, 19.254], [4.268, 2.723, 23.974], [3.105, 1.623, 17.929], [3.017, 6.22, 22.383], [5.595, 3.056, 17.435], [1.605, 4.472, 22.867], [3.022, 9.735, 22.385], [7.255, 6.153, 18.919], [5.749, 9.727, 22.593], [5.892, 1.309, 19.017], [5.545, 5.484, 16.852], [2.974, 4.475, 24.341], [9.526, 2.719, 23.984], [0.489, 6.221, 22.584], [9.55, 1.246, 20.352], [8.228, 7.974, 24.358], [6.859, 4.474, 22.884], [0.171, 4.471, 24.402], [7.586, 2.773, 18.922], [3.021, 2.722, 22.384], [0.587, 8.888, 11.902], [2.975, 7.976, 24.335], [1.775, 9.892, 18.746], [8.334, 9.81, 20.282], [7.032, 9.382, 15.096], [9.523, 6.22, 23.983], [0.579, 0.972, 17.213], [8.228, 4.473, 24.358], [8.278, 9.732, 22.402], [6.027, 4.472, 18.789], [0.175, 0.971, 24.405], [1.771, 7.962, 20.636], [6.863, 0.975, 22.887], [5.459, 0.695, 17.048], [5.748, 2.724, 22.594], [6.858, 7.975, 22.884], [9.789, 9.874, 18.793], [1.952, 8.111, 15.786], [7.166, 7.99, 20.773], [8.33, 2.988, 20.491], [4.777, 5.948, 19.327], [6.538, 5.53, 14.304], [2.835, 4.317, 18.512], [3.156, 4.019, 16.051], [4.927, 0.222, 14.63], [9.531, 4.112, 20.388], [2.637, 6.588, 15.932], [0.554, 8.191, 16.668], [0.498, 0.881, 19.229], [8.772, 3.842, 15.106], [7.394, 1.386, 14.184], [4.35, 7.959, 20.666], [0.597, 4.791, 16.749], [9.626, 5.313, 15.707], [4.408, 9.021, 18.39], [5.072, 7.55, 15.175], [6.489, 10.464, 13.986], [6.27, 6.632, 15.949], [2.343, 5.055, 17.09], [6.816, 9.864, 19.013], [7.1, 4.353, 20.776], [2.639, 1.402, 15.438], [5.438, 3.052, 14.402], [9.966, 6.319, 18.753], [0.915, 2.597, 19.088], [2.222, 0.66, 16.862]]}, "run_times": ["melt and quench of 2 cells with the learned potential PET-MAD, 64 runs (173 atoms): 3,516 to 6,441 s each on 4 vCPUs (AMD EPYC).", "r²SCAN relaxation, 128 runs (173 atoms): 107 to 1,546 s each on 16 vCPUs (AMD EPYC, Intel Xeon).", "HSE06 single point, 4 runs (173 atoms): 647 to 3,188 s each on 16 vCPUs (AMD EPYC, Intel Xeon)."]}